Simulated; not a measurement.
{"formula": "CaAu4Zn", "space_group": "Cmcm", "property": "relaxed structure and formation energy", "method": {"name": "r²SCAN", "program": "dft", "known_error": "On alloys and other crystals with few anions or none in our tests, it missed measured formation enthalpies by 0.05 eV per atom and volumes by 1.5% on average. Its competing phases and elements may have used any of our builds. Put on one zero, their energies agreed within 0.13 meV per atom in nine of ten, but about one magnetic run in fifty ended in another state."}, "notes": ["A learned potential took the relaxation's first steps, and DFT finished it. No distortion of lower symmetry was looked for, except any that an order of spins or orbitals brings, so the crystal may be unstable against one.", "The values with spin–orbit coupling rest on a further run, with no atom moved. All the others leave it out.", "The hull is built from a list of measured and predicted phases of these elements, in the same method. Most of those were relaxed by a learned potential and then loosely by DFT, which in a few left the potential's cell as it was.", "In our tests the cohesive energies of 22 transition metals missed by 0.4 eV per atom on average, and a compound carries its elements' errors in proportion.", "The states at the Fermi level are averaged over about 0.1 eV.", "A label such as Au1 counts that element's sites, in the structure's order.", "The formation energy is relative to fcc Ca, fcc Au and hcp Zn.", "Our list of phases has no other structure of this formula, so none was compared."], "values": {"formation_energy_eV_per_atom": -0.443, "energy_above_hull_meV_per_atom": 73, "cohesive_energy_eV_per_atom": 3.32, "band_gap_eV": 0.0, "states_at_fermi_level_per_eV_per_atom": 0.35, "unenhanced_sommerfeld_coefficient_mJ_per_K2_per_mol_of_atoms": 0.82, "density_g_per_cm3": 12.79, "volume_Å3_per_atom": 19.33, "magnetic_order": "none", "formation_energy_with_spin_orbit_eV_per_atom": -0.443, "band_gap_with_spin_orbit_eV": 0.0, "states_at_fermi_level_with_spin_orbit_per_eV_per_atom": 0.35, "dimensions_of_bonding": 3, "is_polar": false, "nearest_neighbours_Å": {"Au–Zn": 2.54, "Au–Au": 2.79, "Ca–Au": 3.01}, "neighbours": {"Ca": "11 Au at 3.01 to 3.42 Å and 2 Zn at 3.33 Å", "Au1": "8 Au (2 at 2.84, 4 at 2.92 and 2 at 3.35 Å) and 4 Ca at 3.25 Å [cuboctahedron]", "Au2": "1 Zn at 2.69 Å, 8 Au (4 at 2.92 and 4 at 3.01 Å) and 3 Ca (1 at 3.01 and 2 at 3.42 Å) [cuboctahedron]", "Au3": "3 Zn (1 at 2.54 and 2 at 2.71 Å), 4 Au (1 at 2.79, 1 at 2.84 and 2 at 3.01 Å) and 2 Ca at 3.02 Å", "Zn": "7 Au (2 at 2.54, 1 at 2.69 and 4 at 2.71 Å) and 2 Ca at 3.33 Å"}, "shortest_distances_of_other_pairs_Å": {"Zn–Zn": 3.99}, "lowest_mixture_of_other_formulas": [{"formula": "Ca2Au9Zn3", "space_group": "C2/c", "share_of_atoms": 0.778, "formation_energy_eV_per_atom": -0.488, "structure_is_from": "Alexandria"}, {"formula": "Ca2Au7", "space_group": "Cmcm", "share_of_atoms": 0.167, "formation_energy_eV_per_atom": -0.571, "structure_is_by_analogy": true}, {"formula": "CaAu2", "space_group": "Imma", "share_of_atoms": 0.056, "formation_energy_eV_per_atom": -0.763, "structure_is_from": "the Materials Project"}], "energy_above_that_mixture_meV_per_atom": 73}, "structure": {"cell": {"a": 4.179, "b": 16.586, "c": 6.694}, "sites": [["Ca", "4c", 0, 0.3888, 0.25], ["Au", "4a", 0, 0, 0], ["Au", "4c", 0, 0.57, 0.25], ["Au", "8f", 0, 0.1705, 0.0419], ["Zn", "4c", 0, 0.7321, 0.25]], "relaxed_in": "r²SCAN", "before_relaxation": {"source": "a calculated one from the Alexandria database", "space_group": "Cmcm", "cell": {"a": 4.212, "b": 16.973, "c": 6.715}, "sites": [["Ca", "4c", 0, 0.391, 0.25], ["Au", "4a", 0, 0, 0], ["Au", "4c", 0, 0.5708, 0.25], ["Au", "8f", 0, 0.169, 0.0392], ["Zn", "4c", 0, 0.7319, 0.25]]}}, "notes_on_the_results": {"notes": ["No lower state came from starting with parallel spins."]}, "run_times": {"relaxation_and_ground_state": ["The learned potential PET-MAD, first guess at the structure, which DFT may not use (12 atoms): 9 s on 4 vCPUs (Intel Xeon).", "r²SCAN single point, 5 runs (12 atoms): from 19 s (160 k-points, light settings) to 43 s (360 k-points) on 4 vCPUs, summing to 2.3 min.", "r²SCAN relaxation, 2 runs (12 atoms): 17 s (162 k-points, 6 steps) and 20 s (360 k-points, 5 steps) on 16 vCPUs (AMD EPYC).", "r²SCAN single point with band energies (12 atoms, 200 k-points, bands at 186 k-points): 19 s on 16 vCPUs (AMD EPYC).", "r²SCAN single point with density of states (12 atoms, 135 k-points, 1,080-point k-mesh for the density of states): 10 s on 16 vCPUs (AMD EPYC).", "r²SCAN+SOC single point with density of states (12 atoms, 135 k-points, 1,080-point k-mesh for the density of states): 42 s on 16 vCPUs (AMD EPYC).", "Together these used 39 vCPU-minutes."]}}